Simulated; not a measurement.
{"material": "Si₀.₀₉₃₇₅Ge₀.₉₀₆₂₅/In₀.₄₃₇₅Ga₀.₅₆₂₅As₀.₀₆₂₅P₀.₉₃₇₅ on Ge(110)", "family": "junctions between semiconductors of different families", "design": {"substrate": "Ge", "face": "110", "first": "Si0.09375Ge0.90625", "second": "In0.4375Ga0.5625As0.0625P0.9375"}, "junction": "Si₀.₀₉₃₇₅Ge₀.₉₀₆₂₅/In₀.₄₃₇₅Ga₀.₅₆₂₅As₀.₀₆₂₅P₀.₉₃₇₅ on Ge(110)", "substrate": "Ge", "face": "110", "method": "VASP. Each layer is strained to the substrate's lattice and relaxed in r²SCAN+rVV10. Its band edges are HSE06's, plus the shift that spin–orbit coupling gives the valence edge in r²SCAN. A superlattice of the two, relaxed in r²SCAN, lines them up. An alloy's conduction edge is the centre of its lowest unfolded valley. Its valence edge comes from the centre of its cell's three top levels, split again by the standard three-band formula, with its parents' calculated splitting under this strain and the cell's own strength of spin–orbit coupling.", "check_against_measurements": {"summary": "Against 14 measured junctions between families, the barrier for holes missed by 0.38 eV on average and by up to 0.75. Ten have germanium or its tin alloy as one side, six of them from one laboratory, and all ten steps came out too large in size. Only two join a III–V to a II–VI, and both came out about 0.2 eV too small. The other two, with silicon and copper chloride, came out 0.6 eV too small, and silicon-rich layers were left out of these rules after that was seen. Ten were measured on (001), where the offset depends on the interface's make-up, and all were calculated on (110). Barriers for electrons missed by 0.34 on average, their changes were no better than predicting none, and the gaps weren't scored.", "properties": {"barrier for holes": {"bar": "missed, with values 0.38 eV off on average against a bar of 0.34, though its error in a change is 0.17 where predicting no change has 0.49", "least_change_taken_as_resolved": "0.65 eV"}}, "failed": {"barrier for electrons": "an error in a change of 0.34 eV, against a bar of 0.17 and 0.33 for predicting no change"}}, "limits": "The atoms are at rest and the interfaces abrupt. Each layer is taken as coherent and uniform, whether or not it could be grown so. This method's gaps are mostly too small, by up to about 0.3 eV in cubic III–V compounds, 0.5 in cubic II–VI ones and 0.9 in ZnO, so it can close a narrow gap that is really open. Real interfaces between families mix and dope each other, which is left out. Against the centre of the top levels in cells of 256 atoms, in r²SCAN without spin–orbit coupling, an alloy's valence edge was mostly within 0.04 eV, but up to 0.12 too low in alloys of very unlike anions, whose highest, partly localised level lay up to 0.18 above it. The small cell also mixes the valleys, so the conduction edge can lie 0.3 eV above the cell's lowest level, and is then uncertain by about 0.1.", "definition": "A barrier is the step in energy that a carrier meets in passing from the first layer into the second, as the mean of the superlattice's two interfaces. For electrons it is the second layer's conduction edge less the first's, and for holes the first layer's valence edge less the second's.", "barriers_eV": {"HSE06": {"electrons": 0.212, "holes": 0.884}, "HSE06 with spin–orbit coupling": {"electrons": 0.212, "holes": 0.927}}, "alignment_as_calculated": "of type I, with both carriers in the first layer, though its smaller barrier is near enough to zero for the method's error to change the type", "first_layer": {"material": "Si0.09375Ge0.90625", "cell": "one special quasirandom structure of 32 atoms", "unstrained_a_by_Vegards_law_A": 5.63, "mean_strain_in_plane_percent": 0.36, "strain_along_growth_axis_percent": -0.21, "mean_tensile_stress_in_plane_GPa": 0.7, "mean_bond_lengths_A": {"Ge–Ge": 2.449, "Si–Ge": 2.413, "Si–Si": 2.373}, "band_gap_eV": {"HSE06": 0.825, "HSE06 with spin–orbit coupling": 0.749}, "HSE06_valleys_above_conduction_edge_eV": {"L": [0.02, 0.0, 0.06, 0.07], "Δ": [0.18, 0.18, 0.19], "Γ": [0.26], "X": [0.32, 0.34, 0.31]}, "splitting_of_top_two_valence_bands_from_its_parents_under_this_strain_eV": 0.029, "small_cells_own_highest_level_above_the_valence_edge_eV": 0.006, "structure_before_relaxing": {"cell_A": [[7.99, 0.0, 0.0], [0.0, 11.3, 0.0], [0.0, 0.0, 7.945]], "symbols": ["Si", "Si", "Ge", "Ge", "Ge", "Ge", "Si", "Ge", "Ge", "Ge", "Ge", "Ge", "Ge", "Ge", "Ge", "Ge", "Ge", "Ge", "Ge", "Ge", "Ge", "Ge", "Ge", "Ge", "Ge", "Ge", "Ge", "Ge", "Ge", "Ge", "Ge", "Ge"], "positions_A": [[0.0, 0.0, 0.993], [0.0, 1.412, 2.979], [1.998, 2.825, 2.979], [1.998, 4.238, 0.993], [0.0, 0.0, 4.966], [0.0, 1.412, 6.952], [1.998, 2.825, 6.952], [1.998, 4.238, 4.966], [0.0, 5.65, 0.993], [0.0, 7.062, 2.979], [1.998, 8.475, 2.979], [1.998, 9.888, 0.993], [0.0, 5.65, 4.966], [0.0, 7.062, 6.952], [1.998, 8.475, 6.952], [1.998, 9.888, 4.966], [3.995, 0.0, 0.993], [3.995, 1.412, 2.979], [5.993, 2.825, 2.979], [5.993, 4.238, 0.993], [3.995, 0.0, 4.966], [3.995, 1.412, 6.952], [5.993, 2.825, 6.952], [5.993, 4.238, 4.966], [3.995, 5.65, 0.993], [3.995, 7.062, 2.979], [5.993, 8.475, 2.979], [5.993, 9.888, 0.993], [3.995, 5.65, 4.966], [3.995, 7.062, 6.952], [5.993, 8.475, 6.952], [5.993, 9.888, 4.966]]}, "structure_after_relaxing": {"cell_A": [[7.99, 0.0, 0.0], [0.0, 11.3, 0.0], [0.0, 0.0, 7.946]], "symbols": ["Si", "Si", "Ge", "Ge", "Ge", "Ge", "Si", "Ge", "Ge", "Ge", "Ge", "Ge", "Ge", "Ge", "Ge", "Ge", "Ge", "Ge", "Ge", "Ge", "Ge", "Ge", "Ge", "Ge", "Ge", "Ge", "Ge", "Ge", "Ge", "Ge", "Ge", "Ge"], "positions_A": [[0.004, 0.025, 1.015], [0.001, 1.393, 2.954], [1.967, 2.795, 2.975], [1.994, 4.211, 0.97], [0.004, 0.026, 4.944], [0.027, 1.415, 6.98], [1.993, 2.818, 6.956], [1.989, 4.205, 4.988], [0.005, 5.642, 0.989], [0.005, 7.058, 2.98], [1.993, 8.479, 2.976], [1.966, 9.918, 0.998], [0.005, 5.641, 4.97], [-0.0, 7.065, 6.952], [1.988, 8.486, 6.957], [1.992, 9.895, 4.962], [3.99, 0.004, 0.99], [3.995, 1.415, 2.979], [6.024, 2.794, 2.975], [5.997, 4.234, 0.996], [3.99, 0.004, 4.97], [3.968, 1.437, 6.953], [5.997, 2.817, 6.956], [6.002, 4.227, 4.962], [3.991, 5.636, 0.993], [3.991, 7.064, 2.975], [5.997, 8.479, 2.976], [6.023, 9.924, 0.994], [3.991, 5.635, 4.966], [3.995, 7.071, 6.957], [6.002, 8.486, 6.957], [5.997, 9.902, 4.967]]}}, "second_layer": {"material": "In0.4375Ga0.5625As0.0625P0.9375", "cell": "one special quasirandom structure of 32 atoms", "unstrained_a_by_Vegards_law_A": 5.645, "mean_strain_in_plane_percent": 0.09, "strain_along_growth_axis_percent": -0.16, "mean_tensile_stress_in_plane_GPa": 0.1, "mean_bond_lengths_A": {"Ga–As": 2.417, "Ga–P": 2.38, "In–As": 2.588, "In–P": 2.528}, "band_gap_eV": {"HSE06": 1.921, "HSE06 with spin–orbit coupling": 1.888}, "HSE06_valleys_above_conduction_edge_eV": {"Γ": [0.0], "X": [0.35, 0.35, 0.25], "Δ": [0.37, 0.37, 0.26], "L": [0.29, 0.31, 0.3, 0.3]}, "splitting_of_top_two_valence_bands_from_its_parents_under_this_strain_eV": 0.006, "small_cells_own_highest_level_above_the_valence_edge_eV": 0.027, "structure_before_relaxing": {"cell_A": [[7.99, 0.0, 0.0], [0.0, 11.3, 0.0], [0.0, 0.0, 7.979]], "symbols": ["In", "P", "In", "P", "In", "P", "In", "P", "In", "P", "In", "P", "Ga", "P", "Ga", "P", "Ga", "P", "In", "As", "Ga", "P", "Ga", "P", "Ga", "P", "Ga", "P", "Ga", "P", "Ga", "P"], "positions_A": [[0.0, 0.0, 0.997], [0.0, 1.412, 2.992], [1.998, 2.825, 2.992], [1.998, 4.238, 0.997], [0.0, 0.0, 4.987], [0.0, 1.412, 6.982], [1.998, 2.825, 6.982], [1.998, 4.238, 4.987], [0.0, 5.65, 0.997], [0.0, 7.062, 2.992], [1.998, 8.475, 2.992], [1.998, 9.888, 0.997], [0.0, 5.65, 4.987], [0.0, 7.062, 6.982], [1.998, 8.475, 6.982], [1.998, 9.888, 4.987], [3.995, 0.0, 0.997], [3.995, 1.412, 2.992], [5.993, 2.825, 2.992], [5.993, 4.238, 0.997], [3.995, 0.0, 4.987], [3.995, 1.412, 6.982], [5.993, 2.825, 6.982], [5.993, 4.238, 4.987], [3.995, 5.65, 0.997], [3.995, 7.062, 2.992], [5.993, 8.475, 2.992], [5.993, 9.888, 0.997], [3.995, 5.65, 4.987], [3.995, 7.062, 6.982], [5.993, 8.475, 6.982], [5.993, 9.888, 4.987]]}, "structure_after_relaxing": {"cell_A": [[7.99, 0.0, 0.0], [0.0, 11.3, 0.0], [0.0, 0.0, 7.971]], "symbols": ["In", "P", "In", "P", "In", "P", "In", "P", "In", "P", "In", "P", "Ga", "P", "Ga", "P", "Ga", "P", "In", "As", "Ga", "P", "Ga", "P", "Ga", "P", "Ga", "P", "Ga", "P", "Ga", "P"], "positions_A": [[-0.035, -0.052, 0.953], [0.02, 1.403, 2.993], [2.068, 2.852, 3.016], [2.11, 4.356, 1.0], [-0.03, -0.066, 5.018], [-0.097, 1.525, 6.962], [2.057, 2.856, 6.952], [1.999, 4.447, 4.984], [0.002, 5.733, 0.97], [-0.107, 7.104, 3.093], [2.041, 8.461, 3.006], [2.091, 9.862, 0.883], [-0.04, 5.725, 5.021], [0.004, 7.208, 6.881], [2.05, 8.463, 6.95], [2.102, 9.884, 5.09], [4.036, -0.077, 0.959], [3.994, 1.193, 3.001], [5.941, 2.809, 3.055], [5.884, 4.233, 0.896], [4.025, -0.075, 5.011], [4.098, 1.313, 6.95], [5.939, 2.815, 6.909], [5.973, 4.332, 5.088], [3.993, 5.734, 0.967], [4.091, 6.974, 2.996], [5.936, 8.439, 3.009], [5.903, 9.749, 0.995], [4.018, 5.702, 5.015], [3.991, 7.076, 6.968], [5.943, 8.447, 6.957], [5.885, 9.776, 4.983]]}}, "superlattice_before_relaxing": {"cell_A": [[7.99, 0.0, 0.0], [0.0, 11.3, 0.0], [0.0, 0.0, 31.833]], "symbols": ["Si", "Si", "Ge", "Ge", "Ge", "Ge", "Si", "Ge", "Ge", "Ge", "Ge", "Ge", "Ge", "Ge", "Ge", "Ge", "Ge", "Ge", "Ge", "Ge", "Ge", "Ge", "Ge", "Ge", "Ge", "Ge", "Ge", "Ge", "Ge", "Ge", "Ge", "Ge", "Si", "Si", "Ge", "Ge", "Ge", "Ge", "Si", "Ge", "Ge", "Ge", "Ge", "Ge", "Ge", "Ge", "Ge", "Ge", "Ge", "Ge", "Ge", "Ge", "Ge", "Ge", "Ge", "Ge", "Ge", "Ge", "Ge", "Ge", "Ge", "Ge", "Ge", "Ge", "In", "P", "In", "P", "In", "P", "In", "P", "In", "P", "In", "P", "Ga", "P", "Ga", "P", "Ga", "P", "In", "As", "Ga", "P", "Ga", "P", "Ga", "P", "Ga", "P", "Ga", "P", "Ga", "P", "In", "P", "In", "P", "In", "P", "In", "P", "In", "P", "In", "P", "Ga", "P", "Ga", "P", "Ga", "P", "In", "As", "Ga", "P", "Ga", "P", "Ga", "P", "Ga", "P", "Ga", "P", "Ga", "P"], "positions_A": [[0.004, 0.025, 1.015], [0.001, 1.393, 2.954], [1.967, 2.795, 2.975], [1.994, 4.211, 0.97], [0.004, 0.026, 4.944], [0.027, 1.415, 6.98], [1.993, 2.818, 6.956], [1.989, 4.205, 4.988], [0.005, 5.642, 0.989], [0.005, 7.058, 2.98], [1.993, 8.479, 2.976], [1.966, 9.918, 0.998], [0.005, 5.641, 4.97], [7.99, 7.065, 6.952], [1.988, 8.486, 6.957], [1.992, 9.895, 4.962], [3.99, 0.004, 0.99], [3.995, 1.415, 2.979], [6.024, 2.794, 2.975], [5.997, 4.234, 0.996], [3.99, 0.004, 4.97], [3.968, 1.437, 6.953], [5.997, 2.817, 6.956], [6.002, 4.227, 4.962], [3.991, 5.636, 0.993], [3.991, 7.064, 2.975], [5.997, 8.479, 2.976], [6.023, 9.924, 0.994], [3.991, 5.635, 4.966], [3.995, 7.071, 6.957], [6.002, 8.486, 6.957], [5.997, 9.902, 4.967], [0.004, 0.025, 8.961], [0.001, 1.393, 10.9], [1.967, 2.795, 10.92], [1.994, 4.211, 8.916], [0.004, 0.026, 12.889], [0.027, 1.415, 14.925], [1.993, 2.818, 14.902], [1.989, 4.205, 12.934], [0.005, 5.642, 8.934], [0.005, 7.058, 10.925], [1.993, 8.479, 10.921], [1.966, 9.918, 8.944], [0.005, 5.641, 12.916], [7.99, 7.065, 14.898], [1.988, 8.486, 14.903], [1.992, 9.895, 12.908], [3.99, 0.004, 8.935], [3.995, 1.415, 10.925], [6.024, 2.794, 10.92], [5.997, 4.234, 8.942], [3.99, 0.004, 12.915], [3.968, 1.437, 14.899], [5.997, 2.817, 14.902], [6.002, 4.227, 12.907], [3.991, 5.636, 8.939], [3.991, 7.064, 10.921], [5.997, 8.479, 10.921], [6.023, 9.924, 8.939], [3.991, 5.635, 12.911], [3.995, 7.071, 14.902], [6.002, 8.486, 14.903], [5.997, 9.902, 12.912], [7.956, 11.248, 16.844], [0.02, 1.403, 18.884], [2.068, 2.852, 18.907], [2.11, 4.356, 16.892], [7.961, 11.234, 20.909], [7.894, 1.525, 22.853], [2.057, 2.856, 22.843], [1.999, 4.447, 20.875], [0.002, 5.733, 16.861], [7.883, 7.104, 18.984], [2.041, 8.461, 18.898], [2.091, 9.862, 16.775], [7.95, 5.725, 20.912], [0.004, 7.208, 22.773], [2.05, 8.463, 22.841], [2.102, 9.884, 20.981], [4.036, 11.223, 16.85], [3.994, 1.193, 18.892], [5.941, 2.809, 18.946], [5.884, 4.233, 16.787], [4.025, 11.225, 20.903], [4.098, 1.313, 22.842], [5.939, 2.815, 22.8], [5.973, 4.332, 20.979], [3.993, 5.734, 16.858], [4.091, 6.974, 18.887], [5.936, 8.439, 18.9], [5.903, 9.749, 16.887], [4.018, 5.702, 20.906], [3.991, 7.076, 22.859], [5.943, 8.447, 22.848], [5.885, 9.776, 20.874], [7.956, 11.248, 24.815], [0.02, 1.403, 26.855], [2.068, 2.852, 26.878], [2.11, 4.356, 24.862], [7.961, 11.234, 28.88], [7.894, 1.525, 30.823], [2.057, 2.856, 30.814], [1.999, 4.447, 28.846], [0.002, 5.733, 24.832], [7.883, 7.104, 26.955], [2.041, 8.461, 26.868], [2.091, 9.862, 24.745], [7.95, 5.725, 28.883], [0.004, 7.208, 30.743], [2.05, 8.463, 30.812], [2.102, 9.884, 28.952], [4.036, 11.223, 24.821], [3.994, 1.193, 26.863], [5.941, 2.809, 26.917], [5.884, 4.233, 24.758], [4.025, 11.225, 28.873], [4.098, 1.313, 30.812], [5.939, 2.815, 30.771], [5.973, 4.332, 28.95], [3.993, 5.734, 24.829], [4.091, 6.974, 26.858], [5.936, 8.439, 26.871], [5.903, 9.749, 24.857], [4.018, 5.702, 28.876], [3.991, 7.076, 30.83], [5.943, 8.447, 30.819], [5.885, 9.776, 28.845]]}, "superlattice_after_relaxing": {"cell_A": [[7.99, 0.0, 0.0], [0.0, 11.3, 0.0], [0.0, 0.0, 31.833]], "symbols": ["Si", "Si", "Ge", "Ge", "Ge", "Ge", "Si", "Ge", "Ge", "Ge", "Ge", "Ge", "Ge", "Ge", "Ge", "Ge", "Ge", "Ge", "Ge", "Ge", "Ge", "Ge", "Ge", "Ge", "Ge", "Ge", "Ge", "Ge", "Ge", "Ge", "Ge", "Ge", "Si", "Si", "Ge", "Ge", "Ge", "Ge", "Si", "Ge", "Ge", "Ge", "Ge", "Ge", "Ge", "Ge", "Ge", "Ge", "Ge", "Ge", "Ge", "Ge", "Ge", "Ge", "Ge", "Ge", "Ge", "Ge", "Ge", "Ge", "Ge", "Ge", "Ge", "Ge", "In", "P", "In", "P", "In", "P", "In", "P", "In", "P", "In", "P", "Ga", "P", "Ga", "P", "Ga", "P", "In", "As", "Ga", "P", "Ga", "P", "Ga", "P", "Ga", "P", "Ga", "P", "Ga", "P", "In", "P", "In", "P", "In", "P", "In", "P", "In", "P", "In", "P", "Ga", "P", "Ga", "P", "Ga", "P", "In", "As", "Ga", "P", "Ga", "P", "Ga", "P", "Ga", "P", "Ga", "P", "Ga", "P"], "positions_A": [[-0.024, 0.092, 1.003], [-0.004, 1.509, 2.917], [1.96, 2.923, 2.992], [1.995, 4.372, 1.039], [0.007, 0.16, 4.913], [0.029, 1.548, 6.945], [1.995, 2.947, 6.967], [1.989, 4.319, 5.003], [-0.025, 5.745, 0.955], [-0.009, 7.2, 2.932], [1.987, 8.625, 2.947], [1.948, 9.979, 0.913], [0.006, 5.761, 4.919], [7.99, 7.194, 6.904], [1.991, 8.615, 6.936], [1.99, 10.024, 4.942], [4.01, 0.043, 0.92], [3.993, 1.538, 2.891], [6.025, 2.921, 2.957], [5.981, 4.291, 0.944], [3.985, 0.139, 4.911], [3.966, 1.563, 6.914], [5.995, 2.945, 6.936], [5.997, 4.349, 4.942], [4.01, 5.743, 0.989], [3.996, 7.22, 2.941], [5.996, 8.626, 2.976], [6.034, 9.943, 0.918], [3.985, 5.758, 4.92], [3.995, 7.197, 6.916], [6.0, 8.617, 6.948], [5.997, 10.045, 4.962], [0.005, 0.153, 8.912], [0.003, 1.516, 10.836], [1.964, 2.921, 10.917], [1.997, 4.343, 8.918], [0.016, 0.167, 12.82], [0.047, 1.561, 14.821], [2.045, 2.908, 14.891], [2.009, 4.327, 12.938], [0.006, 5.773, 8.891], [0.008, 7.17, 10.893], [1.991, 8.601, 10.905], [1.965, 10.045, 8.926], [0.014, 5.77, 12.898], [8.002, 7.219, 14.861], [2.035, 8.574, 14.839], [2.006, 10.039, 12.879], [3.993, 0.13, 8.906], [4.0, 1.553, 10.894], [6.034, 2.927, 10.892], [5.999, 4.366, 8.916], [3.991, 0.145, 12.888], [3.966, 1.437, 14.96], [5.963, 2.851, 14.8], [5.995, 4.362, 12.88], [3.994, 5.77, 8.908], [3.997, 7.202, 10.891], [6.009, 8.609, 10.942], [6.029, 10.049, 8.943], [3.992, 5.765, 12.869], [3.988, 7.108, 14.911], [5.96, 8.557, 14.905], [5.995, 10.05, 12.941], [7.966, 11.215, 16.818], [0.011, 1.276, 18.926], [2.056, 2.714, 18.887], [2.1, 4.159, 16.79], [7.954, 11.098, 20.944], [7.891, 1.387, 22.895], [2.051, 2.724, 22.829], [1.994, 4.32, 20.856], [0.035, 5.643, 16.891], [7.884, 6.963, 19.039], [2.037, 8.318, 18.92], [2.086, 9.797, 16.84], [7.947, 5.597, 20.964], [0.004, 7.077, 22.82], [2.045, 8.338, 22.864], [2.1, 9.752, 21.001], [4.009, 11.193, 16.913], [3.987, 1.081, 18.979], [5.939, 2.68, 18.974], [5.902, 4.16, 16.833], [4.023, 11.093, 20.96], [4.097, 1.189, 22.878], [5.942, 2.685, 22.827], [5.971, 4.205, 21.008], [3.969, 5.627, 16.861], [4.077, 6.818, 18.921], [5.929, 8.292, 18.911], [5.899, 9.723, 16.962], [4.014, 5.572, 20.948], [3.988, 6.951, 22.893], [5.944, 8.318, 22.864], [5.878, 9.636, 20.888], [7.957, 11.13, 24.877], [0.021, 1.281, 26.933], [2.073, 2.727, 26.879], [2.108, 4.22, 24.856], [7.961, 11.094, 28.954], [7.89, 1.358, 30.952], [2.021, 2.782, 30.851], [1.999, 4.323, 28.842], [0.005, 5.602, 24.878], [7.888, 6.987, 26.994], [2.048, 8.338, 26.88], [2.09, 9.741, 24.764], [7.955, 5.587, 28.908], [-0.002, 7.035, 30.806], [2.006, 8.387, 30.875], [2.106, 9.751, 28.967], [4.035, 11.098, 24.843], [3.995, 1.067, 26.876], [5.939, 2.684, 26.945], [5.885, 4.105, 24.784], [4.034, 11.096, 28.878], [4.096, 1.294, 30.742], [5.968, 2.774, 30.872], [5.987, 4.204, 28.977], [3.989, 5.601, 24.853], [4.093, 6.842, 26.88], [5.937, 8.309, 26.856], [5.905, 9.628, 24.861], [4.024, 5.58, 28.909], [3.996, 7.023, 30.835], [5.983, 8.389, 30.828], [5.892, 9.64, 28.817]]}, "run_times": ["r²SCAN+rVV10 relaxation of a strained layer in VASP, 2 runs (32 atoms): 2,085 to 2,160 s each on 16 vCPUs (AMD EPYC).", "r²SCAN and HSE06 levels of a strained layer in VASP, 2 runs (32 atoms): 2,451 to 5,006 s each on 16 vCPUs (AMD EPYC).", "r²SCAN levels of a strained layer, without and with spin–orbit coupling, in VASP, 2 runs (32 atoms): 678 to 1,039 s each on 16 vCPUs (AMD EPYC).", "r²SCAN relaxation of the superlattice in VASP (128 atoms): 2,893 s on 60 vCPUs (AMD EPYC)."]}